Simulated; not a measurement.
{"material": "an amorphous solid of 7.1% H, 92.9% Si by atoms, at 2.4 g/cm³", "nominal_atomic_percent": {"H": 7.1, "Si": 92.9}, "how_its_cells_were_made": "Learned potentials (NEPs) cooled 6 melts of about 106 atoms (starting temperature 1900 to 2100 K) at 4.1 to 280 K/ps, at the stated density. Of several coolings of each, the amorphous one of lowest energy was annealed by the learned potential PET-MAD. The amorphous ones were 5 from NEP89 and 1 from the NEP fitted to PBEsol. VASP, in r²SCAN+rVV10 without spin, then relaxed each glass's atoms at 0 K. Springs hindered gas molecules from forming while it was hot. The density is an input. So fast a quench leaves far more dangling bonds than a real film has, and the composition may really crystallise or unmix.", "cell": "Number 1 of 6. One cell's values scatter about the glass's.", "atoms_in_the_cell": {"H": 8, "Si": 99}, "structure": {"method": "A learned potential's quench, last relaxed in r²SCAN+rVV10 by our DFT code.", "cubic_cell_side_angstrom": 12.449, "positions_angstrom": {"H": [[4.89, 7.03, 0.4], [8.2, 7.75, 1.14], [12.42, 9.83, 12.25], [5.22, 8.29, 2.31], [10.06, 9.46, 0.43], [3.47, 3.88, 7.47], [6.7, 1.06, 2.98], [8.77, 4.41, 9.99]], "Si": [[2.91, 8.17, 4.41], [6.34, 4.16, 3.38], [3.71, 8.86, 8.91], [6.62, 4.09, 7.85], [11.99, 3.78, 6.87], [2.26, 12.0, 3.98], [7.68, 12.23, 9.67], [6.24, 9.99, 12.23], [5.17, 11.08, 3.36], [4.62, 5.54, 9.93], [10.91, 0.26, 12.1], [11.51, 5.78, 10.14], [7.67, 11.5, 5.94], [1.63, 12.03, 10.12], [1.76, 2.03, 1.22], [2.72, 9.93, 0.83], [10.41, 10.92, 3.73], [4.87, 9.57, 1.63], [1.67, 6.3, 7.61], [6.68, 6.75, 10.15], [3.93, 6.74, 7.94], [0.67, 1.06, 4.82], [2.4, 6.68, 2.56], [5.77, 3.49, 9.94], [8.21, 5.27, 11.1], [8.63, 2.46, 0.49], [4.37, 10.5, 7.31], [0.54, 7.04, 1.12], [7.35, 10.66, 3.84], [4.68, 3.61, 6.62], [0.71, 10.52, 6.88], [4.43, 1.47, 5.75], [12.08, 7.49, 6.79], [11.69, 12.26, 6.45], [9.82, 8.58, 6.06], [0.75, 2.34, 8.21], [0.93, 5.19, 5.65], [4.09, 1.96, 1.44], [9.46, 5.34, 5.22], [1.26, 6.32, 9.92], [5.45, 12.12, 8.9], [4.83, 10.29, 10.37], [11.71, 4.23, 2.65], [2.17, 1.86, 9.98], [9.53, 3.59, 2.31], [4.81, 0.73, 12.05], [12.2, 9.54, 3.44], [1.67, 3.26, 11.7], [8.15, 10.01, 9.14], [2.78, 5.32, 11.37], [2.43, 4.74, 3.92], [11.25, 0.56, 3.33], [2.39, 11.69, 7.9], [8.1, 8.51, 4.39], [8.89, 7.48, 2.44], [11.74, 11.68, 10.19], [6.59, 7.82, 6.02], [4.2, 0.76, 3.47], [10.46, 9.76, 9.7], [11.41, 0.82, 8.51], [11.29, 7.58, 2.65], [10.17, 2.29, 11.22], [3.29, 11.44, 11.64], [4.6, 4.9, 4.75], [6.97, 12.17, 11.91], [6.75, 9.81, 7.24], [8.32, 5.35, 3.19], [1.1, 2.92, 3.28], [6.74, 1.11, 6.25], [4.47, 1.59, 9.87], [7.03, 6.38, 7.87], [5.22, 4.05, 1.31], [0.09, 0.34, 1.32], [2.22, 1.2, 6.68], [11.53, 5.92, 4.29], [8.8, 10.65, 2.08], [4.47, 7.02, 5.68], [9.25, 1.5, 9.18], [9.85, 8.62, 11.66], [8.84, 0.12, 0.8], [12.21, 9.08, 8.44], [1.19, 10.92, 2.23], [6.83, 3.68, 12.08], [3.92, 5.99, 0.88], [7.17, 1.98, 4.07], [9.89, 10.93, 6.0], [11.82, 5.14, 0.54], [8.25, 2.56, 7.37], [0.88, 8.8, 5.32], [9.16, 6.61, 7.15], [9.51, 1.99, 3.95], [11.95, 3.75, 11.12], [11.08, 5.65, 7.92], [9.94, 3.16, 5.89], [3.66, 10.35, 4.95], [10.13, 6.35, 11.9], [1.07, 8.82, 12.12], [1.55, 8.6, 9.85], [7.61, 8.7, 10.99]]}}, "density": {"method": "It's an input.", "g_per_cm3": 2.4}, "pressure": {"method": "The static pressure at that density, in r²SCAN+rVV10 by our DFT code.", "known_error": "It was within 1.5 GPa of VASP's in 19 films. It depends on the quench, and isn't a prediction of a deposited film's stress.", "gpa": 3.7}, "thermal_conductivity": {"method": "Calculated by the harmonic theory of Allen and Feldman, in r²SCAN+rVV10 without spin, by our plane-wave PAW DFT code. That relaxed the cell's atoms again at its volume, to 0.003 eV/Å, and found its force constants by perturbation theory, at 500 eV and the k-point (¼, ¼, ¼). They were interpolated to 4×4×4 wavevectors. The long-ranged forces of the Born charges are left out in this cell, where the filled and empty levels at that k-point, which may be a defect's, lie within 0.5 eV, and the levels there are smeared by 0.05 eV. A mode's diffusivity sums its couplings to the others by the heat flux, and we gave that sum's delta function a Gaussian's standard deviation of 1.1 meV, which is four spacings of the lower half of the modes. The modes have Bose–Einstein statistics, and the structure is frozen at every temperature. Anharmonicity, the long free paths of sound waves, any electrons' heat and a film's interfaces are left out.", "known_error": "It failed its check, and can read far too low. For 17 films of silicon nitride, silicon and carbon at room temperature, it gave a median 0.7 of the measured value, and 0.4 to 1.0 for eight in ten. It told them apart no better than one constant does. Hydrogenated silicon came out at a third of the measured value, and a bulk diamond-like carbon at under a tenth. Three carbon films read 0.8 to 1.5 at room temperature, and 0.4 to 0.9 at 100 K.", "cautions": ["Some of these results are doubtful; see the notes after them."], "at_300_k_w_per_m_k": 0.706, "along_x_y_and_z_at_300_k_w_per_m_k": [0.798, 0.616, 0.704], "by_temperature_w_per_m_k": {"100 K": 0.427, "150 K": 0.556, "200 K": 0.632, "250 K": 0.677, "300 K": 0.706, "400 K": 0.738, "500 K": 0.754, "600 K": 0.764}, "notes_on_the_results": {"cautions": ["In this cell, halving or doubling the Gaussian changes the value at 300 K by 10%.", "In this cell, halving or doubling the Gaussian changes the value at 100 K by 16%."]}}, "run_times": ["r²SCAN+rVV10 relaxation, perturbation theory and Allen–Feldman sums in our DFT code (107 atoms): 1,739 s on 16 vCPUs (AMD EPYC)."]}